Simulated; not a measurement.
{"formula": "YFe3Ga2", "space_group": "P6/mmm", "property": "electric field gradients and quadrupole couplings", "method": {"name": "r²SCAN", "program": "dft", "known_error": "In our tests on 74 crystals, none a known magnet or with a U, 83 quadrupole couplings lay typically 10% from the measured ones, but small ones can be far off, and in four salts with nearly degenerate d orbitals Fe's Mössbauer splittings were mostly 1.6 to 3 times too large."}, "notes": ["The gradients are for atoms at rest. Vzz is the tensor's principal value of largest size. A coupling is the size of eQVzz/h, for the isotope's tabulated quadrupole moment Q (Stone, IAEA, INDC(NDS)-0833, 2021).", "The gradients are those of the magnetic state, whose order, uneven filling of the orbitals or slight distortion can give a site a gradient or an asymmetry that the structure's symmetry forbids. Where it makes a site's atoms differ, the largest is given. An NQR line leaves out the hyperfine field of that order, which would split it.", "The remaining notes are on the crystal's structure and ground state.", "r²SCAN puts the magnetic metals Cr, Fe and Co too low in energy beside many of their compounds, so one that has been made can seem unstable, most of all where that element is among its competing phases.", "r²SCAN can give a metal moments that are too large, or that the real one lacks, and can choose the wrong order."], "caution": "Some of these results are doubtful; see the notes after them.", "structure": {"cell": {"a": 5.155, "c": 4.043}, "sites": [["Y", "1a", 0, 0, 0], ["Fe", "3g", 0.5, 0, 0.5], ["Ga", "2c", "1/3", "2/3", 0]], "relaxed_in": "r²SCAN", "starting_structure": "a calculated one from the Alexandria database"}, "values": {"sites": {"Y": {"Vzz_1e21_V_per_m2": 0.43, "asymmetry": 0.0}, "Fe": {"Vzz_1e21_V_per_m2": -5.35, "asymmetry": 0.18}, "Ga": {"Vzz_1e21_V_per_m2": -10.4, "asymmetry": 0.0, "Vzz_axis": "along c", "isotope": "69Ga", "quadrupole_coupling_size_MHz": 42.9, "highest_NQR_line_MHz": 21.4}}}, "ground_state": {"method": "r²SCAN", "program": "dft", "energy_above_hull_meV_per_atom": 136, "magnetic_order": "ferromagnetic"}, "notes_on_the_results": {"notes": ["By Löwdin's projections, Ga's p orbital along the axis of Vzz holds 1.04 electrons, and the two across it 0.82 each on average. These counts move charge from anions to cations, so they compare only between sites with like neighbours, and to about 0.03 electron. In our tests such counts followed large changes of a gradient, but not always those of about 10%.", "At Y and Fe, a coarser mesh of k-points may change the gradient by up to a quarter, or by 0.04 × 10²¹ V/m² where it is small."]}, "run_times": {"this_property": ["r²SCAN single point with electric field gradients (6 atoms, 5,120 k-points, spin-polarised): 48 s on 16 vCPUs (AMD EPYC).", "r²SCAN single point with electric field gradients (6 atoms, 2,352 k-points, spin-polarised): 76 s on 4 vCPUs (AMD EPYC).", "r²SCAN single point (6 atoms, 1,200 k-points, spin-polarised): 56 s on 4 vCPUs (AMD EPYC).", "Together these used 22 vCPU-minutes."]}}